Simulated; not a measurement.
{"formula": "Ti2TaMo", "space_group": "F-43m", "property": "magnetic ground state among collinear orders", "method": {"name": "r²SCAN", "program": "dft", "known_error": "On metals with no moment on V to Ni or in an f shell in our tests, it told rightly whether a magnet has a net moment or is an antiferromagnet in 4 of 7, gave moments to 7 of 18 that have no magnetic order, and made weak magnets' moments several times too large. Its competing phases and elements may have used any of our builds. Put on one zero, their energies agreed within 0.13 meV per atom in nine of ten, but about one magnetic run in fifty ended in another state."}, "notes": ["The moments are spins alone, and a site's is that within a sphere whose radius is about 0.4 of its atom's shortest bond.", "A label such as Ti1 counts that element's sites, in the structure's order.", "The values with spin–orbit coupling rest on a further run, with no atom moved and the spins started along c. All the others leave it out.", "The polarisation is averaged over about 0.1 eV.", "r²SCAN can give a metal moments that are too large, or that the real one lacks, and can choose the wrong order."], "caution": "Some of these results are doubtful; see the notes after them.", "values": {"magnetic_order": "ferromagnetic", "kind_of_order_is_decided_in_this_method": true, "net_moment_μB_per_formula_unit": 2.19, "magnetisation_T": 0.38, "site_moments_μB": {"Ti1": 0.74, "Ti2": 1.01, "Ta": 0.13, "Mo": -0.28}, "spin_polarisation_at_fermi_level_percent": 30, "with_spin_orbit": {"sizes_of_spin_moments_μB": {"Ti": {"from": 0.74, "to": 1.01}, "Mo": 0.27}, "net_spin_moment_μB_per_formula_unit": 2.19}, "without_it_on_the_same_k_points": {"sizes_of_spin_moments_μB": {"Ti": {"from": 0.75, "to": 1.02}, "Mo": 0.28}, "net_spin_moment_μB_per_formula_unit": 2.21}, "list_of_orders": [{"order": "parallel spins", "energy_meV_per_magnetic_atom": 0}, {"order": "spins opposed in 1/4 of the Ti1–Ti2 pairs at 2.80 Å, half of the Ti2–Ti2 pairs at 4.57 Å and 7/12 of the Ti1–Ti2 pairs at 5.36 Å (0.3 to 0.8 μB on Ti)", "energy_meV_per_magnetic_atom": 47}, {"order": "spins opposed in 2/3 of the Ti2–Ti2 pairs at 4.57 Å (0.8 μB on only half of the Ti)", "energy_meV_per_magnetic_atom": 51}]}, "structure": {"cell": {"a": 6.46}, "sites": [["Ti", "4a", 0, 0, 0], ["Ti", "4c", 0.25, 0.25, 0.25], ["Ta", "4b", 0.5, 0.5, 0.5], ["Mo", "4d", 0.75, 0.75, 0.75]], "relaxed_in": "r²SCAN", "starting_structure": "a calculated one from the Open Quantum Materials Database"}, "ground_state": {"method": "r²SCAN", "program": "dft", "energy_above_hull_meV_per_atom": 56}, "notes_on_the_results": {"notes": ["By their coarse meshes of k-points, the list's energies can be several meV off.", "Another structure of this formula, one from Alexandria in space group Immm, lies 38 meV per atom below the crystal.", "The opposed moments on Mo are too small to count in the order's name, and over 0.5 μB they would make it ferrimagnetic.", "This is the lowest state found from nine collinear starts. The list's distances and energies, per Ti, are from rougher runs with fewer k-points, on the structure relaxed from parallel spins. With the two compared states relaxed and with the full k-points, the best other state of short period (spins opposed in 2/3 of the Ti2–Ti2 pairs at 4.57 Å) lies 53 meV per Ti higher. An order that turns over less often, as with two layers up and two down, or unevenly, as with one spin in four, lies closer to parallel spins, at +47 meV per Ti in the rougher runs, but isn't counted as the best other state. The list leaves out further states, from +55 up."]}}